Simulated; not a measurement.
{"formula": "PdAsTe4", "space_group": "P2/m", "property": "electric field gradients and quadrupole couplings", "method": {"name": "r²SCAN+rVV10", "program": "dft", "known_error": "In our tests on 74 crystals, 83 quadrupole couplings of various elements lay typically 10% from the measured ones, and within 25% four times in five, though small ones can be far off."}, "notes": ["The gradients are for atoms at rest. Vzz is the tensor's principal value of largest size. A coupling is the size of eQVzz/h, for the isotope's tabulated quadrupole moment Q (Stone, IAEA, INDC(NDS)-0833, 2021). A site's number counts its element's sites in the structure's order.", "Spin–orbit coupling is left out, which can move the gradients at and beside Te. In our tests it moved some heavy elements' by next to nothing, and Bi's in Bi₂Se₃ by over half."], "caution": "Some of these results are doubtful; see the notes after them.", "structure": {"cell": {"a": 6.511, "b": 3.948, "c": 6.708, "beta": 110.75}, "sites": [["Pd", "1a", 0, 0, 0], ["As", "1f", 0, 0.5, 0.5], ["Te", "2m", 0.2715, 0, 0.7729], ["Te", "2n", 0.2526, 0.5, 0.2379]], "relaxed_in": "r²SCAN+rVV10", "starting_structure": "a calculated one from the Alexandria database"}, "values": {"sites": {"Pd": {"Vzz_1e21_V_per_m2": null}, "As": {"Vzz_1e21_V_per_m2": 4.31, "asymmetry": 0.4, "Vzz_axis": "at 62° to its shortest bond (to Te)", "isotope": "75As", "quadrupole_coupling_size_MHz": 32.4, "highest_NQR_line_MHz": 16.6}, "Te1": {"Vzz_1e21_V_per_m2": 6.25, "asymmetry": 1.0}, "Te2": {"Vzz_1e21_V_per_m2": -4.98, "asymmetry": 0.38}}}, "ground_state": {"method": "r²SCAN+rVV10", "program": "dft", "energy_above_hull_meV_per_atom": 80, "magnetic_order": "none"}, "notes_on_the_results": {"notes": ["In 10²¹ V/m², Vzz comes out as −2.42 (asymmetry 0.80) at Pd. That isn't given as a value, since it's what is left of large parts that cancel, on which our codes have disagreed.", "By Löwdin's projections, As's p orbital along the axis of Vzz holds 1.00 electrons, and the two across it 1.05 each on average. These counts move charge from anions to cations, so they compare only between sites with like neighbours, and to about 0.03 electron. In our tests an imbalance of under 0.2 electron followed the gradient poorly.", "At Te1 and Te2, a coarser mesh of k-points may change the gradient by up to a quarter, or by 0.04 × 10²¹ V/m² where it is small.", "Where the asymmetry is near 1, Vzz's sign and axis say little."]}, "run_times": {"this_property": ["r²SCAN+rVV10 single point with electric field gradients, 2 runs (6 atoms): 18 s (1,120 k-points) and 25 s (2,376 k-points) on 16 vCPUs (AMD EPYC).", "r²SCAN+rVV10 single point (6 atoms, 540 k-points): 12 s on 16 vCPUs (AMD EPYC).", "Together these used 15 vCPU-minutes."]}}